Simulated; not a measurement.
{"formula": "AgInGeS4", "space_group": "I-4", "property": "relaxed structure and formation energy", "method": {"name": "r²SCAN+rVV10", "program": "dft", "known_error": "On compounds with a large volume per atom in our tests, it missed measured formation enthalpies by 0.06 eV per atom and volumes by 1.7% on average. Its competing phases and elements may have used any of our builds. Put on one zero, their energies agreed within 0.13 meV per atom in nine of ten, but about one magnetic run in fifty ended in another state."}, "notes": ["A learned potential took the relaxation's first steps, and DFT finished it. No distortion of lower symmetry was looked for, except any that an order of spins or orbitals brings, so the crystal may be unstable against one.", "The hull is built from a list of measured and predicted phases of these elements, in the same method. Most of those were relaxed by a learned potential and then loosely by DFT, which in a few left the potential's cell as it was.", "In our tests the cohesive energies of 22 transition metals missed by 0.4 eV per atom on average, and a compound carries its elements' errors in proportion.", "The formation energy is relative to fcc Ag, fcc In, diamond Ge and orthorhombic S₈.", "Our list of phases has no other structure of this formula, so none was compared.", "r²SCAN+rVV10 puts Cu's and Ag's filled d levels too high, so such a compound's gap is typically 0.6 to 1.1 eV too narrow, and can close."], "values": {"formation_energy_eV_per_atom": -0.492, "energy_above_hull_meV_per_atom": 4, "cohesive_energy_eV_per_atom": 3.66, "band_gap_eV": 2.03, "gap_is_direct": false, "least_direct_gap_eV": 2.12, "density_g_per_cm3": 4.16, "volume_Å3_per_atom": 24.16, "magnetic_order": "none", "dimensions_of_bonding": 3, "is_polar": false, "nearest_neighbours_Å": {"Ge–S": 2.22, "In–S": 2.48, "Ag–S": 2.53}, "neighbours": {"Ag": "4 S at 2.53 Å [AgS₄ tetrahedron]", "In": "4 S at 2.48 Å [InS₄ tetrahedron]", "Ge": "4 S at 2.22 Å [GeS₄ tetrahedron, angles 103 to 122°]", "S": "1 Ge at 2.22 Å, 1 In at 2.48 Å and 1 Ag at 2.53 Å"}, "shortest_distances_of_other_pairs_Å": {"Ag–Ge": 3.83, "In–Ge": 3.83}, "lowest_mixture_of_other_formulas": [{"formula": "Ag2In2GeS6", "space_group": "Cc", "share_of_atoms": 0.786, "formation_energy_eV_per_atom": -0.523, "structure_is_from": "the Materials Project"}, {"formula": "GeS2", "space_group": "I-42d", "share_of_atoms": 0.214, "formation_energy_eV_per_atom": -0.399, "structure_is_from": "the Materials Project"}], "energy_above_that_mixture_meV_per_atom": 4}, "structure": {"cell": {"a": 5.84, "c": 9.918}, "sites": [["Ag", "2a", 0, 0, 0], ["In", "2b", 0, 0, 0.5], ["Ge", "2c", 0, 0.5, 0.25], ["S", "8g", 0.232, 0.2601, 0.3579]], "relaxed_in": "r²SCAN+rVV10", "before_relaxation": {"source": "a calculated one from the Alexandria database", "space_group": "I-4", "cell": {"a": 5.942, "c": 10.11}, "sites": [["Ag", "2a", 0, 0, 0], ["In", "2b", 0, 0, 0.5], ["Ge", "2c", 0, 0.5, 0.25], ["S", "8g", 0.228, 0.2634, 0.3599]]}}, "notes_on_the_results": {"notes": ["Through its 4 S, Ag shares corners with 4 In and 4 Ge. Through its 4 S, In shares corners with 4 Ag and 4 Ge. Through its 4 S, Ge shares corners with 4 Ag and 4 In.", "The relaxed crystal is itself among the listed phases, one from Alexandria.", "No moments survive from a start with parallel spins.", "The band gap is indirect, from the zone-boundary point k = (0.5, 0.5, 0) to Γ. The least direct gap lies at Γ. Here k is in the reciprocal axes of the conventional cell."]}, "run_times": {"relaxation_and_ground_state": ["The learned potential PET-MAD, first guess at the structure, which DFT may not use (7 atoms): 12 s on 4 vCPUs (AMD EPYC).", "r²SCAN+rVV10 single point, 2 runs (7 atoms): 13 s (245 k-points) and 15 s (4×4×4 k-mesh, spin-polarised) on 4 vCPUs (AMD EPYC).", "r²SCAN+rVV10 relaxation (7 atoms, 4×4×4 k-mesh, 6 steps): 18 s on 4 vCPUs (AMD EPYC).", "r²SCAN+rVV10 single point with band energies, 3 runs (7 atoms, 4×4×4 k-mesh): from 9 s (bands at 15 k-points) to 21 s (bands at 63 k-points) on 4 vCPUs (AMD EPYC), summing to 42 s.", "Together these used 6.7 vCPU-minutes."]}}